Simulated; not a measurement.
{"formula": "Ga2TaSbO8", "space_group": "Cmmm", "property": "effective masses", "method": {"name": "r²SCAN without spin–orbit coupling or phonons, as the bare bands' conductivity masses, averaged over each edge's carriers at 300 K", "program": "The DFT code and BoltzTraP2 26.3.1", "known_error": "In our tests against HSE06 with spin–orbit coupling, r²SCAN's mean masses were 8% off for the electrons of 12 semiconductors and 13% off for the holes of nine, which were mostly too light."}, "notes": ["A carrier's mass is the harmonic mean over directions.", "The distance to the next band is the least at one k-point, among the states within 0.1 eV of the edge.", "Coordinates of k are in the reciprocal axes of the conventional cell.", "The remaining notes are on the crystal's structure and ground state.", "The gap in r²SCAN is typically 20 to 30% too narrow, by our tests."], "structure": {"cell": {"a": 6.42, "b": 6.611, "c": 6.118}, "sites": [["Ga", "4k", 0, 0, 0.2489], ["Ta", "2b", 0.5, 0, 0], ["Sb", "2c", 0.5, 0, 0.5], ["O", "4g", 0.1947, 0, 0], ["O", "4h", 0.195, 0, 0.5], ["O", "8n", 0, 0.3047, 0.2494]], "relaxed_in": "r²SCAN", "starting_structure": "a calculated one from the Alexandria database"}, "values": {"electron_mass_mₑ": 0.67, "electron_masses_by_direction_mₑ": {"along c": 0.35, "along a": 0.83, "along b": 2.1}, "electron_density_of_states_mass_mₑ": 0.83, "effective_density_of_conduction_states_at_300_K_per_cm3": 1.9e+19, "conduction_bottom_at": "zone-boundary point k = (0, 1, 0)", "distance_to_the_next_conduction_band_eV": 1.38, "hole_mass_mₑ": 1.7, "hole_masses_by_direction_mₑ": {"along a": 1.6, "along b": 1.8, "along c": 1.8}, "hole_density_of_states_mass_mₑ": 1.6, "effective_density_of_valence_states_at_300_K_per_cm3": 5.3e+19, "valence_top_at": "Γ", "distance_to_the_next_valence_band_eV": 0.4}, "ground_state": {"method": "r²SCAN", "program": "dft", "energy_above_hull_meV_per_atom": 43, "magnetic_order": "none"}, "run_times": {"this_property": ["r²SCAN single point with band energies (12 atoms, 72 k-points, bands at 80 k-points): 12 s on 4 vCPUs (AMD EPYC).", "r²SCAN single point with band energies, 5 runs (12 atoms, 72 k-points): from 11 s (bands at 249 k-points) to 15 s (bands at 169 k-points) on 16 vCPUs (AMD EPYC), summing to 64 s.", "BoltzTraP2, band interpolation and Boltzmann transport (12 atoms, 3 bands, 733 irreducible k-points): 42 s on 4 vCPUs (AMD EPYC).", "Together these used 21 vCPU-minutes."]}}